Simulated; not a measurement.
{"material": "R-3c AlF₃(01-12) on Im-3m Ta(110)", "what": "A dielectric film's permittivity, and the inverse capacitance of its ideal interface, calculated in r²SCAN+rVV10", "check_against_measurements": "The interface capacitance from this method failed its check against measurements, so it is only an ideal, abrupt interface's and shouldn't be taken for a real device's. On six measured capacitors it did worse than guessing, being about 60 m²/F too low for two of amorphous Al₂O₃, for which sapphire stood in, and from 7 too low to 9 too high for the others. The permittivities were far better than guessing, but also missed the bars that were set beforehand: the static one through a few crystals with soft modes, and the electronic one narrowly.", "cell": {"method": "Both lattices are from r²SCAN+rVV10 in VASP, and the electrode is strained to fit the film. This is the pair's smallest fit, whose faces needn't be those that would grow. The learned potential PET-MAD, with D3's dispersion, relaxed 32 placings and chose the endings and how the two lie. r²SCAN+rVV10 in our DFT code then relaxed the stack to 0.01 eV/Å, within any symmetry that it nearly had, and with the electrode's last 3 Å held where that potential left it. The DFT runs have no spin. It wasn't searched for unstable modes, and nothing tests whether the two would react.", "film": {"bulk_lattice_lengths_A": [4.795, 4.795, 12.48], "atoms": 112, "thickness_between_outer_atoms_A": 24.3, "plane_at_the_interface_before_relaxing": "2 F"}, "electrode": {"bulk_lattice_lengths_A": [3.294, 3.294, 3.294], "atoms": 30, "thickness_between_outer_atoms_A": 9.0, "plane_at_the_interface_before_relaxing": "6 Ta", "strain_in_the_plane": "+2.9% and +1.1%"}, "shortest_distance_across": "2.21 Å, from the electrode's Ta to the film's F"}, "definitions": "The permittivity is along the film's normal. For a film of thickness t, 1/C per area is t/(ε ε₀) plus this one interface's inverse capacitance, and a capacitor's other interface adds its own. t counts from where the film would begin if all its atoms had the density of its middle, and each Å by which that plane is moved into the film adds 11.29/ε m²/F. A negative value only means that the film acts thinner than t. The added oxide thickness is the same quantity in Å of SiO₂. The electrode's imperfect screening is included. A small part of that, the Fermi level's rise within its bands, was worked out from its levels outside the program. Here t counts from 1.59 Å above the electrode's highest atom. Our DFT code's own output counts t from the input's dielectric_boundary, midway between the two sides, and lacks that small part, so it prints another value.", "with_relaxed_ions": {"method": "r²SCAN+rVV10, on 6×3 k-points with 0.15 eV of Gaussian smearing. A charged sheet over the film draws in 3×10¹² electrons per cm², and the values come from a straight line through the potential's change in the film. The ions relax in its field, at 0 K, with the film free along its normal and in shear but clamped in its plane. Constant forces cancel those that the first relaxation left.", "program": "Our DFT code (PAW, 500 eV)", "known_error": "The permittivity was a median of 4% from measurements at room temperature, on 39 crystals, but four of the five measured above 30 came out 18 to 110% too high. The inverse capacitance failed its check, and in trials on about 40 stacks a thicker film, a tighter relaxation or an electrode's finer k-mesh moved it by up to 0.8 m²/F, but for one that then fell into another structure.", "errors_from_the_lines_bend_and_any_leak_alone": {"permittivity": 0.02, "inverse_capacitance_m2_per_F": 0.1}, "static_permittivity": 4.87, "inverse_interface_capacitance_m2_per_F": -5.3, "added_oxide_thickness_A": -1.8}, "with_frozen_ions": {"method": "r²SCAN+rVV10, on 6×3 k-points with 0.15 eV of Gaussian smearing. A charged sheet over the film draws in 3×10¹² electrons per cm², and the values come from a straight line through the potential's change in the film. The ions are frozen.", "program": "Our DFT code (PAW, 500 eV)", "known_error": "The permittivity was 5% too high on average, against 36 measured crystals. This inverse capacitance wasn't compared with measurements. A k-mesh twice as fine moved it by up to 0.3 m²/F on ten electrodes. VASP repeated it within 0.5 on five of the six stacks that had a value in both codes.", "errors_from_the_lines_bend_and_any_leak_alone": {"permittivity": 0.0007, "inverse_capacitance_m2_per_F": 0.03}, "electronic_permittivity": 1.98, "inverse_interface_capacitance_m2_per_F": -2.0, "added_oxide_thickness_A": -0.7}, "bulk_crystal": {"method": "The dielectric response of the film's bulk crystal in r²SCAN+rVV10, along the film's normal, at 0 K and in a fixed cell", "program": "our DFT code", "known_error": "Against measurements, the electronic value was 5% too high on average (41 crystals). The static one was a median of 5% off (43), but up to 60% too high where a mode is soft, and over three times too high in rutile.", "pressure_at_this_lattice_GPa": 0.3, "static_permittivity": 4.84, "electronic_permittivity": 1.98}, "structure": {"about": "As relaxed above. The first 112 atoms are the film's.", "cell_in_the_plane_A": [[4.795, 0.0], [0.0, 9.994]], "symbols": "F F F Al Al F F F F F F Al Al F F F F F F Al Al F F F F F F Al Al F F F F F F Al Al F F F F F F Al Al F F F F F F Al Al F F F F F F Al Al F F F F F F Al Al F F F F F F Al Al F F F F F F Al Al F F F F F F Al Al F F F F F F Al Al F F F F F F Al Al F F F Ta Ta Ta Ta Ta Ta Ta Ta Ta Ta Ta Ta Ta Ta Ta Ta Ta Ta Ta Ta Ta Ta Ta Ta Ta Ta Ta Ta Ta Ta", "positions_A": "1.85 3.74 40.79; 3.84 4.72 39.42; 3.44 2.18 39.46; 2.36 3.65 39.21; 4.72 1.13 38.87; 0.97 2.54 38.73; 1.38 0.14 38.72; 4.19 1.06 37.23; 2.81 3.55 37.37; 1.38 1.97 35.93; 0.90 4.48 35.93; -0.06 0.96 35.52; 2.34 3.46 35.62; 3.29 4.93 35.20; 3.78 2.45 35.21; 1.85 3.35 33.86; 0.44 0.86 33.82; 3.78 4.27 32.47; 3.29 1.77 32.47; 2.33 3.25 32.13; 4.73 0.75 32.10; 0.89 2.24 31.76; 1.38 4.74 31.76; 4.24 0.65 30.37; 2.82 3.15 30.39; 1.38 1.56 29.01; 0.89 4.06 29.00; 4.74 0.55 28.65; 2.34 3.05 28.66; 3.29 4.54 28.30; 3.78 2.04 28.30; 1.85 2.95 26.93; 0.43 0.45 26.92; 3.78 3.86 25.54; 3.29 1.36 25.55; 2.34 2.85 25.20; 4.73 0.35 25.18; 0.89 1.84 24.84; 1.39 4.33 24.84; 4.26 0.25 23.45; 2.83 2.75 23.47; 1.39 1.16 22.07; 0.89 3.67 22.07; 4.73 0.15 21.71; 2.34 2.65 21.76; 3.28 4.14 21.39; 3.79 1.65 21.39; 1.88 2.54 20.03; 0.35 0.04 19.96; 3.81 3.46 18.54; 3.26 0.96 18.51; 2.33 2.48 18.33; 4.73 -0.02 18.15; 0.86 1.50 18.01; 1.43 3.99 18.02; 2.60 2.43 16.54; 1.85 8.73 40.79; 3.84 9.72 39.42; 3.44 7.17 39.46; 2.36 8.65 39.21; 4.72 6.13 38.87; 0.97 7.54 38.73; 1.38 5.14 38.72; 4.19 6.05 37.23; 2.81 8.55 37.37; 1.38 6.97 35.93; 0.90 9.48 35.93; -0.06 5.95 35.52; 2.34 8.45 35.62; 3.29 9.93 35.20; 3.78 7.44 35.21; 1.85 8.35 33.86; 0.44 5.85 33.82; 3.78 9.26 32.47; 3.29 6.76 32.47; 2.33 8.25 32.13; 4.73 5.75 32.09; 0.89 7.24 31.76; 1.38 9.73 31.76; 4.24 5.65 30.37; 2.82 8.15 30.39; 1.38 6.56 29.00; 0.89 9.06 29.01; 4.74 5.55 28.64; 2.34 8.05 28.66; 3.29 9.53 28.30; 3.78 7.04 28.30; 1.85 7.95 26.93; 0.43 5.45 26.91; 3.78 8.86 25.54; 3.29 6.36 25.54; 2.34 7.85 25.20; 4.73 5.35 25.18; 0.89 6.84 24.84; 1.39 9.33 24.84; 4.26 5.25 23.44; 2.82 7.74 23.47; 1.39 6.16 22.05; 0.89 8.66 22.07; 4.73 5.15 21.69; 2.34 7.65 21.75; 3.28 9.14 21.39; 3.78 6.65 21.38; 1.89 7.58 20.01; 0.35 5.06 19.95; 3.80 8.47 18.49; 3.27 5.96 18.52; 2.33 7.47 18.31; -0.06 4.97 18.11; 0.86 6.51 17.99; 1.43 9.00 17.94; 2.64 7.34 16.52; 1.33 9.94 6.00; 1.32 1.61 8.16; 1.34 9.94 10.44; 1.33 1.61 12.75; 1.22 9.93 14.94; 3.73 1.61 6.00; 3.72 3.27 8.16; 3.72 1.62 10.45; 3.72 3.27 12.75; 3.81 1.53 14.93; 1.33 3.27 6.00; 1.32 4.94 8.16; 1.31 3.27 10.44; 1.28 4.94 12.69; 1.23 3.36 14.91; 3.73 4.94 6.00; 3.72 6.61 8.16; 3.70 4.94 10.45; 3.71 6.61 12.75; 3.81 4.94 14.95; 1.33 6.60 6.00; 1.32 8.27 8.16; 1.31 6.61 10.44; 1.32 8.28 12.74; 1.23 6.54 14.91; 3.73 8.27 6.00; 3.72 9.94 8.16; 3.72 8.27 10.44; 3.76 9.94 12.68; 3.80 8.35 14.92"}, "run_times": ["structure search with the learned potential PET-MAD and D3 (142 atoms): 385 s on 16 vCPUs (Intel Xeon).", "r²SCAN+rVV10 relaxation of the stack in our DFT code (142 atoms): 608 s on 16 vCPUs (AMD EPYC).", "r²SCAN+rVV10 gating of the stack with frozen ions in our DFT code (142 atoms): 948 s on 16 vCPUs (AMD EPYC).", "r²SCAN+rVV10 gating of the stack with relaxed ions in our DFT code (142 atoms): 1,734 s on 32 vCPUs (AMD EPYC).", "r²SCAN+rVV10 dielectric response of the bulk crystal in our DFT code (8 atoms): 24 s on 16 vCPUs (AMD EPYC)."]}